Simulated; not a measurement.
{"formula": "Ni5PtSn2", "space_group": "I4/mmm", "property": "Bader charges", "method": {"name": "r²SCAN, with Bader's analysis of the density", "program": "our DFT code", "known_error": "In our tests on over 100 crystals, our DFT code's and VASP's mean charges of an element differed by 0.01 e in the median, and by about 0.3 e at most, in perchlorates, where our DFT code's match a calculation with all the electrons."}, "notes": ["Sites are numbered by element in the order of the structure's list, and are given only where an element's atoms differ by 0.05 e or more.", "A Bader charge is not an oxidation state: in a salt it's usually smaller, and in an alloy it also counts how the atoms share the space.", "Our own script averages the atoms' charges, and gives any maximum of the density on a bond between two like atoms of a non-metal or metalloid to those atoms.", "Electrons between the atoms, as in an electride, count as an atom's unless the density has a maximum there.", "The values leave out spin–orbit coupling."], "structure": {"cell": {"a": 5.365, "c": 7.384}, "sites": [["Ni", "2a", 0, 0, 0], ["Ni", "8f", 0.25, 0.25, 0.25], ["Pt", "2b", 0, 0, 0.5], ["Sn", "4c", 0, 0.5, 0]], "relaxed_in": "r²SCAN", "starting_structure": "a calculated one from the Alexandria database"}, "values": {"mean_charges_e": {"Ni": -0.1, "Pt": -0.91, "Sn": 0.71}, "charges_of_unlike_sites_e": {"Ni1": -0.17, "Ni2": -0.08}, "mean_basin_volumes_Å3": {"Ni": 11.8, "Pt": 17.8, "Sn": 14.7}}, "ground_state": {"method": "r²SCAN", "program": "our DFT code", "energy_above_hull_meV_per_atom": 41, "magnetic_order": "none"}, "run_times": {"this_property": ["Our DFT code, r²SCAN single point with Bader charges (8 atoms, 10×10×10 k-mesh): 29 s on 4 vCPUs (AMD EPYC)."]}}